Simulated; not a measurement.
{"formula": "C12H14ClNO2S", "space_group": "P-1", "property": "relaxed structure and formation energy", "method": {"name": "r²SCAN+rVV10", "program": "dft", "known_error": "On molecular and organic crystals with hydrogen in our tests, none with a Hubbard U, it put 14 formation energies 0.1 eV per atom below their measured enthalpies, and made volumes 5% too small, on average. Its competing phases and elements may have used any of our builds. Put on one zero, their energies agreed within 0.13 meV per atom in nine of ten, but about one magnetic run in fifty ended in another state."}, "notes": ["The hull is built from a list of measured and predicted phases of these elements, in the same method. Most of those were relaxed by a learned potential and then loosely by DFT, which in a few left the potential's cell as it was.", "The formation energy leaves out zero-point energy, which matters with so much hydrogen.", "The cohesive energy is relative to free atoms, and not to free molecules.", "An organic compound can lie far above the hull and still keep, since its bonds change only over high barriers.", "The groups are judged by their atoms' distances, and leave out bonds to metals.", "A label such as C1 counts that element's sites, in the structure's order.", "The formation energy is relative to graphite, H₂ molecules, O₂ molecules, N₂ molecules, orthorhombic S₈ and Cl₂ molecules.", "Our list of phases has no other structure of this formula, so none was compared.", "In a crystal of molecules, the gap in r²SCAN+rVV10 was typically 35 to 45% narrower than by G₀W₀ in our tests."], "structure": {"cell": {"a": 7.757, "b": 9.328, "c": 9.834, "alpha": 69.26, "beta": 75.26, "gamma": 69.88}, "sites": [["C", "2i", 0.0428, 0.0876, 0.1965], ["C", "2i", 0.0476, 0.2019, 0.3805], ["C", "2i", 0.1261, 0.641, 0.176], ["C", "2i", 0.138, 0.7946, 0.5649], ["C", "2i", 0.1434, 0.9037, 0.7488], ["C", "2i", 0.1373, 0.1416, 0.2614], ["C", "2i", 0.1447, 0.3449, 0.642], ["C", "2i", 0.1524, 0.2635, 0.4436], ["C", "2i", 0.2028, 0.5599, 0.0569], ["C", "2i", 0.2356, 0.8462, 0.6298], ["C", "2i", 0.3993, 0.4072, 0.7505], ["C", "2i", 0.4493, 0.2566, 0.877], ["H", "2i", 0.1102, 0.0415, 0.1036], ["H", "2i", 0.1076, 0.6049, 0.9767], ["H", "2i", 0.11, 0.7695, 0.1351], ["H", "2i", 0.2061, 0.7492, 0.4718], ["H", "2i", 0.2083, 0.588, 0.2655], ["H", "2i", 0.2262, 0.4312, 0.1043], ["H", "2i", 0.2823, 0.1372, 0.2214], ["H", "2i", 0.2755, 0.4954, 0.7822], ["H", "2i", 0.3347, 0.5838, -0.0011], ["H", "2i", 0.3334, 0.2042, 0.923], ["H", "2i", 0.381, 0.8397, 0.5907], ["H", "2i", 0.4303, 0.8324, 0.1593], ["H", "2i", 0.4831, 0.2836, 0.9648], ["H", "2i", 0.4886, 0.5355, 0.2935], ["O", "2i", 0.0584, 0.3806, 0.7653], ["O", "2i", 0.3062, 0.2814, 0.3804], ["N", "2i", 0.0622, 0.2992, 0.5723], ["S", "2i", 0.3691, 0.3677, 0.5907], ["Cl", "2i", 0.2658, 0.9645, 0.8336]], "relaxed_in": "r²SCAN+rVV10", "before_relaxation": {"source": "a measured one from the Crystallography Open Database", "space_group": "P-1", "cell": {"a": 7.803, "b": 9.48, "c": 9.86, "alpha": 69.55, "beta": 75.68, "gamma": 69.55}, "sites": [["C", "2i", 0.0495, 0.0827, 0.1988], ["C", "2i", 0.0539, 0.197, 0.379], ["C", "2i", 0.1244, 0.6325, 0.1901], ["C", "2i", 0.1301, 0.7931, 0.5713], ["C", "2i", 0.1345, 0.9042, 0.7514], ["C", "2i", 0.1435, 0.1338, 0.2646], ["C", "2i", 0.149, 0.3421, 0.6362], ["C", "2i", 0.1593, 0.2556, 0.4431], ["C", "2i", 0.1963, 0.5593, 0.0689], ["C", "2i", 0.2264, 0.8434, 0.6368], ["C", "2i", 0.4012, 0.3995, 0.748], ["C", "2i", 0.4421, 0.2544, 0.8772], ["H", "2i", 0.1109, 0.0391, 0.1203], ["H", "2i", 0.1124, 0.6106, 0.9951], ["H", "2i", 0.1214, 0.7447, 0.1544], ["H", "2i", 0.1912, 0.7514, 0.4916], ["H", "2i", 0.2031, 0.5776, 0.2688], ["H", "2i", 0.205, 0.4471, 0.1072], ["H", "2i", 0.2707, 0.1255, 0.2311], ["H", "2i", 0.2871, 0.4771, 0.7772], ["H", "2i", 0.3191, 0.5719, 0.0243], ["H", "2i", 0.334, 0.2146, 0.9138], ["H", "2i", 0.3534, 0.836, 0.6032], ["H", "2i", 0.4518, 0.8267, 0.1533], ["H", "2i", 0.4705, 0.2812, 0.9549], ["H", "2i", 0.4963, 0.5526, 0.2797], ["O", "2i", 0.0607, 0.3827, 0.7565], ["O", "2i", 0.3135, 0.2656, 0.3846], ["N", "2i", 0.0661, 0.2985, 0.5679], ["S", "2i", 0.3722, 0.3577, 0.5911], ["Cl", "2i", 0.2559, 0.9627, 0.8366]]}}, "values": {"formation_energy_eV_per_atom": -0.187, "energy_above_hull_meV_per_atom": 219, "cohesive_energy_eV_per_atom": 4.71, "band_gap_eV": 3.19, "gap_is_direct": false, "least_direct_gap_eV": 3.25, "density_g_per_cm3": 1.46, "volume_Å3_per_atom": 9.96, "magnetic_order": "none", "covalent_groups_of_non_metals_per_formula_unit": {"C12H14ClNO2S": 1}, "dimensions_of_bonding": 0, "is_polar": false, "nearest_neighbours_Å": {"C–H": 1.08, "C–O": 1.23, "C–N": 1.3, "C–C": 1.38, "C–Cl": 1.74, "C–S": 1.75}, "neighbours": {"C1, C4, C6 and C10": "1 H at 1.08 Å and 2 C at 1.38 to 1.40 Å (C–C–C 118 to 121°)", "C2": "3 C (2 at 1.40 and 1 at 1.49 Å)", "C3": "2 H at 1.09 Å (109° apart), 1 O at 1.46 Å and 1 C at 1.50 Å (O–C–C 106°)", "C5": "2 C at 1.39 Å (122° apart) and 1 Cl at 1.74 Å", "C7": "1 N at 1.30 Å, 1 O at 1.32 Å (N–C–O 120°) and 1 S at 1.75 Å", "C8": "1 O at 1.23 Å, 1 N at 1.37 Å and 1 C at 1.49 Å", "C9 and C12": "3 H at 1.09 Å and 1 C at 1.50 to 1.52 Å", "C11": "2 H at 1.09 Å (107° apart), 1 C at 1.52 Å and 1 S at 1.82 Å (C–C–S 113°)", "H1, H2, H3, H4, H5, H6, H7, H8, H9, H10, H11, H12, H13 and H14": "1 C at 1.08 to 1.09 Å", "O1": "2 C at 1.32 and 1.46 Å (118° apart)", "O2": "1 C at 1.23 Å", "N": "2 C at 1.30 and 1.37 Å (120° apart)", "S": "2 C at 1.75 and 1.82 Å (102° apart)", "Cl": "1 C at 1.74 Å"}, "lowest_mixture_of_other_formulas": [{"formula": "C", "share_of_atoms": 0.339}, {"formula": "CH4", "space_group": "I-43m", "share_of_atoms": 0.242, "formation_energy_eV_per_atom": -0.258, "structure_is_from": "the Materials Project"}, {"formula": "H2O", "space_group": "R-3", "share_of_atoms": 0.194, "formation_energy_eV_per_atom": -1.067, "structure_is_from": "the Materials Project"}, {"formula": "NH4Cl", "space_group": "P-43m", "share_of_atoms": 0.194, "formation_energy_eV_per_atom": -0.706, "structure_is_from": "the Materials Project"}, {"formula": "S", "share_of_atoms": 0.032}], "energy_above_that_mixture_meV_per_atom": 219}, "measured": ["Measured at 120 K: a = 7.803 Å, b = 9.480 Å, c = 9.860 Å, α = 69.55°, β = 75.68° and γ = 69.55° (Insuasty et al., Acta Crystallographica C, 2010; COD 2017549). The relaxed volume is 2.5% smaller. In the measured cell, the relaxed fractional coordinates put every atom but H within 0.14 Å of its measured place, and every H within 0.26 Å. A measured place of H is often rough, above all where it was found with X-rays, which hardly see H and put it too near the atom that it is bonded to."], "notes_on_the_results": {"notes": ["DFT reaches this structure both by itself and after a learned potential has taken the relaxation's first steps. No distortion of lower symmetry was looked for, except any that an order of spins or orbitals brings, so the crystal may be unstable against one.", "The strongest bonds, judged by their lengths, form separate C₁₂H₁₄O₂NSCl groups, and the shortest contact between those is H–H at 2.13 Å. Between atoms other than H it is C–O at 3.27 Å.", "No moments survive from a start with parallel spins.", "The band gap is indirect, from the zone-boundary point k = (0.5, 0, 0) to the zone-boundary point k = (0.5, 0.5, 0). The least direct gap lies at the zone-boundary point k = (0.5, 0.5, 0.5). Here k is in the reciprocal axes of the conventional cell."]}, "run_times": {"relaxation_and_ground_state": ["The learned potential PET-MAD, first guess at the structure, which DFT may not use (62 atoms): 40 s on 4 vCPUs (AMD EPYC).", "r²SCAN+rVV10 single point, 2 runs (62 atoms, 18 k-points, spin-polarised): 14 s each on 16 vCPUs (AMD EPYC).", "r²SCAN+rVV10 relaxation, 5 runs (62 atoms): from 12 s (3×3×3 k-mesh, 2 steps) to 53 s (18 k-points, 17 steps) on 16 vCPUs (AMD EPYC), summing to 2.0 min.", "r²SCAN+rVV10 single point with band energies, 3 runs (62 atoms, 3×3×3 k-mesh): from 15 s (bands at 15 k-points) to 32 s (bands at 95 k-points) on 16 vCPUs (AMD EPYC), summing to 76 s.", "Together these used 63 vCPU-minutes."]}}